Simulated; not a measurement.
{"formula": "Au7In2Ge2", "space_group": "C2/m", "property": "plasma frequency and Fermi velocity", "method": {"name": "r²SCAN", "program": "The DFT code and BoltzTraP2 26.3.1", "known_error": "In our tests on 28 metals, its plasma frequencies missed the measured ones by 13% in the median and were mostly too high, most of all in the magnets Fe and FeSn, at 1.7 and 2.6 times the measured."}, "notes": ["BoltzTraP2 interpolated the bands from 5627 irreducible k-points. The sums over the Fermi surface are at 300 K, without spin–orbit coupling. The plasma frequency is Drude's, unscreened. All electrons are taken to have one mean free path λ, which isn't calculated. Correlations that make electrons heavier are left out."], "values": {"plasma_frequency_eV": 4.94, "rms_fermi_velocity_1e5_m_per_s": 8.04, "resistivity_times_mean_free_path_1e-16_ohm_m2": 17.4, "lowest_plasma_frequency_eV": 4.5, "highest_plasma_frequency_eV": 5.59, "resistivity_times_mean_free_path_along_best_axis_1e-16_ohm_m2": 14.0, "resistivity_times_mean_free_path_along_worst_axis_1e-16_ohm_m2": 20.4}, "structure": {"cell": {"a": 8.17, "b": 7.787, "c": 6.938, "beta": 100.66}, "sites": [["Au", "2a", 0, 0, 0], ["Au", "4i", 0.21, 0, 0.3825], ["Au", "8j", 0.1098, 0.3075, 0.85], ["In", "4i", 0.2999, 0, 0.7888], ["Ge", "4h", 0, 0.2049, 0.5]], "relaxed_in": "r²SCAN", "starting_structure": "a calculated one from the Alexandria database"}, "ground_state": {"method": "r²SCAN", "program": "dft", "energy_above_hull_meV_per_atom": 47, "magnetic_order": "none"}, "notes_on_the_results": {"notes": ["The plasma frequency is 5.59 eV at 21° from the normal to the ab plane, 4.68 at 15° from [10−1] and 4.50 along b, with a root mean square of 4.94. On their own k-mesh, these sums have 0.29 states per eV and atom at the Fermi level.", "The resistivity times λ is 14.0 × 10⁻¹⁶ Ω m² at 20° from [101], 19.2 at 11° from [10−1] and 20.4 along b, with a harmonic mean of 17.4."]}, "run_times": {"this_property": ["r²SCAN single point with band energies, 15 runs (11 atoms, 196 k-points): from 10 s (bands at 93 k-points) to 55 s (bands at 320 k-points) on 16 vCPUs, summing to 8.0 min.", "BoltzTraP2, band interpolation and Boltzmann transport, 4 runs (11 atoms, 5 bands): from 8 s (277 irreducible k-points) to 22 s (1,944 irreducible k-points) on 4 vCPUs (AMD EPYC), summing to 53 s.", "BoltzTraP2, band interpolation and Boltzmann transport (11 atoms, 5 bands, 5,627 irreducible k-points): 81 s on 32 vCPUs (AMD EPYC).", "Together these used 2.9 vCPU-hours."]}}